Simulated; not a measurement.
{"formula": "Sr3Ru4Ga4", "space_group": "I-43m", "property": "Mössbauer parameters", "of": {"nucleus": "99Ru"}, "method": {"name": "r²SCAN", "program": "dft", "known_error": "In our tests its isomer shifts missed 11 measured ones by 0.06 mm/s on average, of a range of 1.9."}, "notes": ["The parameters are for atoms at rest. Velocities are for the γ ray of 89.4 keV. The coupling is eQVzz, for the excited level's tabulated quadrupole moment Q of +231 mb (Stone, IAEA, INDC(NDS)-0833, 2021).", "The isomer shift is against Ru metal, from the density at the nucleus by a straight line that is fitted to the measured shifts of 11 sites. Four of those are complex ions, which we calculated in salts of our own choice. We haven't compared this nucleus's calculated couplings with measured ones."], "structure": {"cell": {"a": 7.773}, "sites": [["Sr", "6b", 0, 0.5, 0.5], ["Ru", "8c", 0.12, 0.12, 0.12], ["Ga", "8c", 0.3044, 0.3044, 0.3044]], "relaxed_in": "r²SCAN", "starting_structure": "a calculated one from the Open Quantum Materials Database"}, "values": {"sites": {"Ru": {"isomer_shift_mm_per_s": -0.23, "quadrupole_coupling_mm_per_s": -0.51, "Vzz_1e21_V_per_m2": -6.53, "asymmetry": 0, "Vzz_axis": "along ⟨111⟩ (towards a neighbouring Ga)"}}}, "ground_state": {"method": "r²SCAN", "program": "dft", "energy_above_hull_meV_per_atom": 6, "magnetic_order": "none"}, "notes_on_the_results": {"notes": ["By Löwdin's projections, Ru's d orbitals hold 7.45 electrons, and dxy + dx²−y² − (dxz + dyz)/2 − dz² is +0.19, with z along the axis of Vzz. These counts move charge from anions to cations, so they compare only between sites with like neighbours, and to about 0.03 electron. A positive imbalance makes Vzz more positive, but uneven p orbitals, which aren't counted, often outweigh it."]}, "run_times": {"this_property": ["r²SCAN single point with electric field gradients, 2 runs (11 atoms): 19 s (8×8×8 k-mesh) and 29 s (10×10×10 k-mesh) on 4 vCPUs (AMD EPYC).", "r²SCAN single point (11 atoms, 8×8×8 k-mesh): 30 s on 4 vCPUs (AMD EPYC).", "Together these used 5.2 vCPU-minutes."]}}